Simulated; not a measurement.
{"formula": "C15H20N2O", "space_group": "Cc", "property": "effective masses", "method": {"name": "r²SCAN+rVV10 without spin–orbit coupling or phonons, as the bare bands' conductivity masses, averaged over each edge's carriers at 300 K", "program": "The DFT code and BoltzTraP2 26.3.1"}, "notes": ["A carrier's mass is the harmonic mean over directions.", "The distance to the next band is the least at one k-point, among the states within 0.1 eV of the edge.", "A density-of-states mass gives the effective density of states at 300 K, and can lie under the conductivity mass where a band isn't parabolic.", "Values are capped at 50 mₑ. A heavier mass is only rough, and the interpolation's noise can make it far too light.", "Coordinates of k are in the reciprocal axes of the conventional cell.", "The remaining notes are on the crystal's structure and ground state.", "In a crystal of molecules, the gap in r²SCAN+rVV10 was typically 35 to 45% narrower than by G₀W₀ in our tests."], "structure": {"cell": {"a": 10.085, "b": 12.843, "c": 10.442, "beta": 108.7}, "sites": [["C", "4a", 0, 0.0066, 0], ["C", "4a", 0.0532, 0.0409, 0.1475], ["C", "4a", 0.0587, 0.4279, 0.4292], ["C", "4a", 0.0739, 0.4754, 0.5542], ["C", "4a", 0.1943, 0.095, 0.179], ["C", "4a", 0.1973, 0.4683, 0.0842], ["C", "4a", 0.197, 0.241, 0.6989], ["C", "4a", 0.2069, 0.1994, 0.8245], ["C", "4a", 0.2587, 0.1337, 0.3233], ["C", "4a", 0.3103, 0.2323, 0.6508], ["C", "4a", 0.3271, 0.1475, 0.8991], ["C", "4a", 0.3736, 0.4348, 0.9646], ["C", "4a", 0.4011, 0.1833, 0.3433], ["C", "4a", 0.431, 0.1798, 0.7252], ["C", "4a", 0.4401, 0.135, 0.8501], ["H", "4a", 0.018, 0.327, 0.1859], ["H", "4a", 0.0065, 0.4716, 0.6158], ["H", "4a", 0.0636, 0.0272, 0.7132], ["H", "4a", 0.0832, 0.0361, 0.476], ["H", "4a", 0.1029, 0.281, 0.6396], ["H", "4a", 0.1205, 0.2068, 0.8642], ["H", "4a", 0.1844, 0.1613, 0.1101], ["H", "4a", 0.1878, 0.19, 0.3464], ["H", "4a", 0.2213, 0.4215, 0.2642], ["H", "4a", 0.2677, 0.0402, 0.1568], ["H", "4a", 0.2697, 0.0688, 0.3941], ["H", "4a", 0.3038, 0.2668, 0.5542], ["H", "4a", 0.3325, 0.1146, 0.9959], ["H", "4a", 0.346, 0.408, 0.8601], ["H", "4a", 0.3908, 0.2493, 0.2747], ["H", "4a", 0.3958, 0.3662, 0.0299], ["H", "4a", 0.4501, 0.2111, 0.4467], ["H", "4a", 0.4732, 0.1269, 0.3227], ["H", "4a", 0.4759, 0.4255, 0.4329], ["H", "4a", 0.4773, 0.4071, 0.6699], ["O", "4a", 0.2628, 0.4079, 0.1874], ["N", "4a", 0.166, 0.4532, 0.3851], ["N", "4a", 0.2496, 0.4826, 0.9812]], "relaxed_in": "r²SCAN+rVV10", "starting_structure": "a measured one from the Crystallography Open Database"}, "values": {"electron_mass_mₑ": 5.4, "electron_masses_by_direction_mₑ": {"at 10° from [101]": 2.3, "along b": 14, "at 8° from [10−1]": 21}, "electron_density_of_states_mass_mₑ": 6.5, "effective_density_of_conduction_states_at_300_K_per_cm3": 4.2e+20, "conduction_bottom_at": "Γ", "distance_to_the_next_conduction_band_eV": 0.0, "hole_mass_mₑ": 37, "hole_masses_by_direction_mₑ": {"at 6° from [101]": 20, "along b": 48, "at 4° from [10−1]": "over 50"}, "hole_density_of_states_mass_mₑ": 14, "effective_density_of_valence_states_at_300_K_per_cm3": 1.3e+21, "valence_top_at": "zone-boundary point k = (0, 1, 0)", "distance_to_the_next_valence_band_eV": 0.0}, "ground_state": {"method": "r²SCAN+rVV10", "program": "dft", "energy_above_hull_meV_per_atom": 135, "magnetic_order": "none"}, "notes_on_the_results": {"notes": ["Holes, whose edge lies at the zone-boundary point k = (0, 1, 0): 20.2 mₑ at 6° from [101], 47.5 along b and 96 at 4° from [10−1], with a harmonic mean of 37.0. Their density-of-states mass, with all bands and valleys, is 14.1 mₑ. At the edge's own wavevector, the next band lies 0.11 eV lower. Among the states within 0.1 eV of the edge, that vertical distance falls to zero.", "The remaining notes are on the crystal's structure and ground state.", "Its volume ends 5% smaller than in the measured structure from which it began. The calculation leaves out thermal and zero-point expansion."], "on_the_method": {"known_error": "We have no test on crystals of molecules or on bands as narrow as its electrons' and holes', whose masses depend strongly on the functional, and whose real carriers often hop as small polarons."}}, "run_times": {"this_property": ["r²SCAN+rVV10 single point with band energies, 6 runs (76 atoms, 18 k-points): from 21 s (bands at 32 k-points) to 1.9 min (bands at 320 k-points) on 16 vCPUs (AMD EPYC), summing to 6.5 min.", "BoltzTraP2, band interpolation and Boltzmann transport (76 atoms, 6 bands, 364 irreducible k-points): 10 s on 4 vCPUs (AMD EPYC).", "Together these used 1.7 vCPU-hours."]}}